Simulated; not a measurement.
{"formula": "PdHfF6", "space_group": "P-31c", "property": "altermagnetism and spin splitting", "method": {"name": "r²SCAN", "program": "dft", "known_error": "Its classing of a given order agreed with a second analysis for all 137 antiferromagnets in our tests, so it is as sure as the calculated order and structure."}, "notes": ["The values leave out spin–orbit coupling.", "The remaining notes are on the crystal's structure and ground state.", "r²SCAN can choose the wrong magnetic order, or give one to a crystal that really has none."], "caution": "The crystal's structure or ground state is in some doubt; see the notes after the results.", "values": {"is_altermagnet": false, "largest_spin_moment_within_a_sphere_μB": 1.47}, "structure": {"cell": {"a": 5.16, "c": 10.009}, "sites": [["Pd", "2c", "1/3", "2/3", 0.25], ["Hf", "2b", 0, 0, 0], ["F", "12i", 0.0131, 0.3213, 0.1174]], "relaxed_in": "r²SCAN", "starting_structure": "a calculated one from the Alexandria database"}, "ground_state": {"method": "r²SCAN", "program": "dft", "energy_above_hull_meV_per_atom": 43, "magnetic_order": "antiferromagnetic"}, "notes_on_the_results": {"notes": ["In the calculated order, spins are opposed in 2/3 of the Pd–Pd pairs at 5.16 Å and in 1/3 at 5.82 Å. The real crystal's pattern can be another.", "It isn't an altermagnet, since a translation takes one spin's atoms to the other's, which makes the two spins' bands the same at every k-point. None of the orders that were searched is one.", "The remaining notes are on the crystal's structure and ground state.", "Another structure of this formula, one built by analogy in space group R-3, lies 7 meV per atom below the crystal.", "Without a U, the gap in r²SCAN of a compound with moments on an open d shell can be several times too narrow."]}}